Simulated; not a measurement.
{"formula": "Ba3V2Se3S4", "space_group": "P6_3", "property": "refractive index and optical absorption", "method": {"name": "r²SCAN+rVV10 by independent particles, moved to HSE06's gap, without excitons, local fields, phonons or spin–orbit coupling", "program": "dft", "known_error": "We have no test on magnets, and in our tests on 54 other crystals with direct gaps over 1.2 eV, it missed the refractive index measured below the gap by 3% on average."}, "notes": ["HSE06 can open a false gap in a magnetic chalcogenide, pnictide or intermetallic compound of V, Cr, Fe, Co or Ni that is really a metal, or make a real gap far too wide: in one of our tests three times the measured one.", "The onsets share the error of HSE06's gap. In our tests on 44 magnetic insulators of 3d metals, HSE06 missed the measured gap, mostly an edge of absorption, by 0.7 eV on average, and was usually too wide.", "Coordinates of k are in the reciprocal axes of the conventional cell.", "The remaining notes are on the crystal's structure and ground state.", "r²SCAN+rVV10 can choose the wrong magnetic order, or give one to a crystal that really has none."], "caution": "Some of these results are doubtful; see the notes after them.", "values": {"refractive_index_at_long_wavelengths": 2.58, "electronic_permittivity": 6.65, "refractive_index_at_589_nm": 2.43, "refractive_index_at_589_nm_by_polarisation": {"across c": 2.85, "along c": 1.35}, "birefringence_at_long_wavelengths": 0.348, "birefringence_at_589_nm": 1.508, "abbe_number": null, "onset_of_direct_absorption_at_1_per_μm_eV": 1.75, "onset_above_band_gap_eV": 0.08, "onset_of_direct_absorption_at_10_per_μm_eV": 1.75, "direct_absorption_at_589_nm_per_μm": 5.2, "efficiency_of_an_ideal_solar_cell_0.5_μm_thick_by_direct_absorption_percent": 25.8}, "structure": {"cell": {"a": 11.228, "c": 5.971}, "sites": [["Ba", "6c", 0.1482, 0.3643, 0], ["V", "2a", 0, 0, 0.2316], ["V", "2b", "1/3", "2/3", 0.5388], ["Se", "6c", 0.112, 0.577, 0.6578], ["S", "2b", "1/3", "2/3", 0.1836], ["S", "6c", 0.0808, 0.2015, 0.481]], "relaxed_in": "r²SCAN+rVV10", "starting_structure": "a guess, made by putting other elements into another crystal's structure, and relaxing or resizing it with learned potentials"}, "ground_state": {"method": "r²SCAN+rVV10", "program": "dft", "energy_above_hull_meV_per_atom": 0, "magnetic_order": "ferromagnetic", "kind_of_order_is_decided_in_this_method": false}, "notes_on_the_results": {"notes": ["Every transition is moved up by 1.42 eV, which makes the least direct gap 1.75 eV, as in HSE06. The band gap in HSE06 is 1.67 eV, and without phonons nothing is absorbed between the two.", "The transition across r²SCAN+rVV10's least direct gap, at a point near k = (0.24, 0.14, 0.39), is weak: its Kane energy 2|p|²/m is 0.21 eV, as a mean over polarisations (0.00 across c and 0.64 along c). The first transition at that point whose mean Kane energy is 1 eV or more lies 2.38 eV higher. But absorption is strong just above that gap, so the transition across the least direct gap doesn't describe the edge.", "Some polarisation reaches 1 per μm at 1.75 eV, and at 2.06 eV all of them do, a spread of 0.31 eV. By axis, it is first reached at 1.84 eV across c and 1.75 eV along c.", "Up to 9 eV, the mean ε₂, smoothed by 0.1 eV, has 6 peaks, of which the lowest in energy and the most prominent are 5.2 at 3.4 eV, 5.5 at 4.1 eV, 6.0 at 5.3 eV and 6.1 at 6.0 eV.", "Light of 589 nm lies above the direct gap, so the index there is the real part of a complex one, which we haven't tested and which can change fast with the wavelength. The mean index rises by 0.7612 from 656 to 486 nm, for an Abbe number of 1.9, which doesn't count, since the crystal absorbs at or near those wavelengths.", "Sunlight (AM1.5G) offers 23.4 mA/cm² above the band gap of 1.67 eV, of which a film 500 nm thick on a mirror, with no reflection at its front, absorbs 20.5 by direct transitions. With only the radiative loss of a perfect absorber with that gap, a film's efficiency would be 25.8%. That is as uncertain as the absorption near the edge.", "The shift exceeds the gap that it corrects, so the strength of the absorption near the edge is uncertain. Where that absorption is strong, the index is uncertain too, even at long wavelengths. In a magnet one shift for all transitions is crude, and those within an ion's own shell, which colour many such crystals, are missing. Its magnetic order, with its orbitals, has less symmetry than the given structure, and so adds to any difference between polarisations. Domains, or warmth, would average that part out.", "The order of its spins splits polarisations that the given structure makes alike, so the spread of the onsets is unsure, and the birefringence may owe something to that order.", "The remaining notes are on the crystal's structure and ground state.", "The magnetic order is undecided, since the lowest states are too close to rank with confidence.", "A distortion to a lower symmetry shifts atoms by up to 0.02 Å, which is averaged out in the structure that is given.", "Calculated moments can open a gap as narrow as this crystal's in one that is really a metal, as r²SCAN's do in TaSe₂, though a real gap may also be wider."]}, "run_times": {"this_property": ["HSE06 single point with band energies (24 atoms, 12 k-points, bands at 7 k-points, spin-polarised): 3.8 min on 32 vCPUs (AMD EPYC).", "r²SCAN+rVV10 single point with independent-particle optics (24 atoms, 64 k-points, 297 bands, k·p interpolation between the k-points, spin-polarised): 5.1 min on 16 vCPUs (AMD EPYC).", "r²SCAN+rVV10 single point with independent-particle optics (24 atoms, 64 k-points, 1 k-point for the optics, 81 empty bands, spin-polarised): 4.1 min on 16 vCPUs (AMD EPYC).", "Together these used 4.5 vCPU-hours."]}}